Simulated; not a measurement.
{"formula": "VNiSi", "space_group": "P2_1/m", "property": "magnetic ground state among collinear orders", "method": {"name": "r²SCAN", "program": "dft", "known_error": "On metals of V to Ni other than oxides and halides in our tests, it told rightly whether a magnet has a net moment or is an antiferromagnet in 82 of 96, made strong magnets' net moments 14% too large on average, and gave moments to 13 of 22 that have no magnetic order. Its competing phases and elements may have used any of our builds. Put on one zero, their energies agreed within 0.13 meV per atom in nine of ten, but about one magnetic run in fifty ended in another state."}, "notes": ["The moments are spins alone, and a site's is that within a sphere whose radius is about 0.4 of its atom's shortest bond.", "A label such as V1 counts that element's sites, in the structure's order.", "Plain r²SCAN's moments in the antiferromagnetic metals that we tested were about right where the measured ones are large, but 1 to 2 μB too high where those are about 2 μB or less. Plain r²SCAN also gives moments, small or large, to many metals that have no magnetic order."], "caution": "Some of these results are doubtful; see the notes after them.", "values": {"magnetic_order": "antiferromagnetic", "kind_of_order_is_decided_in_this_method": true, "net_moment_μB_per_formula_unit": 0.0, "site_moments_μB": {"V1": [1.24, -1.24], "V2": [1.27, -1.27], "V3": [1.01, -1.01]}, "list_of_orders": [{"order": "the ground state's order (spins opposed in half of the V2–V2 pairs at 3.02 Å, none of the V1–V3 pairs at 3.08 Å, all of the V1–V2 pairs at 3.09 Å, all of the V2–V3 pairs at 7.19 Å and half at 7.23 Å)", "energy_meV_per_magnetic_atom": -29}, {"order": "spins opposed in half of the V2–V2 pairs at 3.02 Å, none of the V1–V3 pairs at 3.08 Å, all of the V1–V2 pairs at 3.09 Å, none of the V2–V3 pairs at 7.19 Å and half at 7.23 Å", "energy_meV_per_magnetic_atom": -27}, {"order": "spins opposed in half of the V2–V2 pairs at 3.02 Å, all of the V1–V3 pairs at 3.08 Å, none of the V1–V2 pairs at 3.09 Å, none of the V2–V3 pairs at 7.19 Å and half at 7.23 Å", "energy_meV_per_magnetic_atom": -24}, {"order": "spins opposed in all of the V2–V2 pairs at 3.02 Å, none of the V1–V3 pairs at 3.08 Å, all of the V1–V2 pairs at 3.09 Å, none of the V2–V3 pairs at 7.19 Å and all at 7.23 Å", "energy_meV_per_magnetic_atom": -16.6}, {"order": "parallel spins (0.4 to 1.0 μB on V)", "energy_meV_per_magnetic_atom": 0}]}, "structure": {"cell": {"a": 5.959, "b": 3.601, "c": 10.199, "beta": 90.16}, "sites": [["V", "2e", 0.0204, 0.25, 0.2103], ["V", "2e", 0.5289, 0.25, 0.1216], ["V", "2e", 0.6569, 0.25, 0.4186], ["Ni", "2e", 0.0049, 0.25, 0.5887], ["Ni", "2e", 0.1436, 0.25, 0.9609], ["Ni", "2e", 0.6396, 0.25, 0.7027], ["Si", "2e", 0.2433, 0.25, 0.4153], ["Si", "2e", 0.2705, 0.25, 0.7492], ["Si", "2e", 0.7618, 0.25, 0.9161]], "relaxed_in": "r²SCAN", "starting_structure": "a calculated one from the Alexandria database"}, "ground_state": {"method": "r²SCAN", "program": "dft", "energy_above_hull_meV_per_atom": 12}, "notes_on_the_results": {"notes": ["By their coarse meshes of k-points, the list's energies can be several meV off.", "The crystal lies 12 meV per atom above another structure of this formula, one from the Materials Project in space group Pnma.", "Spins are parallel out to 3.04 Å, and opposed in all of the V1–V2 pairs at 3.06 Å and in half of the V2–V2 pairs at 3.08 Å.", "This is the lowest state found from 45 collinear starts. The list's distances and energies, per V, are from rougher runs with fewer k-points, on the structure relaxed from parallel spins. With the two compared states relaxed and with the full k-points, this state lies 34 meV per V below parallel spins. The list leaves out further states, from −23 up.", "In its magnetic order, a distortion shifts atoms by up to 0.01 Å, which is averaged out in the structure that is given."]}}